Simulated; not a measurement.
{"formula": "Mn2NiPd8", "space_group": "C2/m", "property": "magnetocrystalline anisotropy and orbital moments", "method": {"name": "r²SCAN with spin–orbit coupling, in the projected form, by second variation, summed by tetrahedra, without the spins' canting", "program": "dft", "known_error": "On 20 ferromagnetic metals in our tests, given their measured structures and orders, it had the measured easy direction for 16 and the anisotropy constant within a factor of two for 10, but another order can reverse its sign. r²SCAN has no unique form for spins that can tilt. On 60 random magnets with small cells, in the DFT code but with smearing, older PAW data and coarser k-meshes, the spin–orbit part in its multicollinear form, which we trust less, differed from the projected form's by a median of 21%, and had the other sign for 6."}, "notes": ["These values belong to the calculated collinear order, which may well not be the real one, and another order would have others.", "The anisotropy is for 0 K, and includes the dipolar energy. We haven't tested the orbital moments against measurements.", "An element's sites are numbered as they come in the structure.", "The remaining notes are on the crystal's structure and ground state.", "r²SCAN can give a metal moments that are too large, or that the real one lacks, and can choose the wrong order."], "caution": "Some of these results are doubtful; see the notes after them.", "values": {"anisotropy_constant_MJ_per_m3": 0.091, "anisotropy_energy_meV_per_magnetic_atom": 0.031, "easy_axis": "b", "hard_axis": "[1 0 0.82]", "direction_is_clear_of_the_k_point_error": true, "spin_magnetisation_T": 0.14, "orbital_moments_μB": {"spins along b": {"Mn": 0.018, "Ni": 0.082, "Pd1": 0.009, "Pd2": 0.01, "Pd3": 0.007, "Pd4": 0.014}, "spins along [−0.04 0 1]": {"Mn": 0.017, "Ni": 0.082, "Pd1": 0.008, "Pd2": 0.013, "Pd3": 0.006, "Pd4": 0.016}}}, "structure": {"cell": {"a": 13.818, "b": 3.953, "c": 6.127, "beta": 106.29}, "sites": [["Mn", "4i", 0.2756, 0, 0.3551], ["Ni", "2a", 0, 0, 0], ["Pd", "4i", 0.0939, 0, 0.4501], ["Pd", "4i", 0.1791, 0, 0.9131], ["Pd", "4i", 0.3601, 0, 0.8107], ["Pd", "4i", 0.456, 0, 0.2686]], "relaxed_in": "r²SCAN", "starting_structure": "a calculated one from the Alexandria database"}, "ground_state": {"method": "r²SCAN", "program": "dft", "energy_above_hull_meV_per_atom": 40, "magnetic_order": "ferrimagnetic", "kind_of_order_is_decided_in_this_method": false}, "notes_on_the_results": {"notes": ["In the calculated order, spins are opposed in all of the Mn–Mn pairs at 2.87 Å and in half of the Mn–Ni pairs at 3.82 Å. The real crystal's pattern can be another.", "Spin–orbit coupling is added to the collinear state by second variation. In r²SCAN the spin moments within atomic spheres are Mn ±4.11; Ni 1.25; Pd1 0.08; Pd2 0.11; Pd3 0.09 and 0.04; Pd4 0.18 and 0.10 μB. The magnetic atoms are taken to be those of Mn and Ni.", "The easiest direction is b. Spins along [−0.04 0 1] cost 0.0306 meV per magnetic atom more, and along [1 0 0.82], the hardest, 0.1640. The barrier between the first two is K = 0.091 MJ/m³, to within about 0.040 from the k-points and how they are summed.", "In meV per magnetic atom, the energy along [−0.04 0 1] less that along b is made of +0.0141 from spin–orbit coupling in second variation with smearing, −0.0141 from removing the smearing and +0.0306 from the dipolar fields between the atoms (without a sample's shape). Half the change in each element's spin–orbit energy is Mn +0.0484, Ni +0.0034, Pd −0.0331. That splits what two elements cause together equally between them, and would add up to the first part if second order were exact. The shares leave out what removing the smearing adds, so they are at best a rough guide to which element causes the anisotropy.", "Orbital moments are means over a site's atoms, projected on orthogonalised (Löwdin) atomic orbitals, in second variation, and positive where parallel to the atom's spin.", "The anisotropy field 2|K|/M would be 1.66 T and the hardness 2.44, but no field, magnetic hardness or energy product is given as a value where μ₀M is under 0.2 T.", "The elements' parts nearly cancel, so second variation may be far off a self-consistent result.", "The dipolar part is summed over the spin density of the run without spin–orbit coupling. It leaves out each atom's field on itself, taking an atom to be all the points that lie nearest to it.", "In its projected form, r²SCAN sees the spin density only along the direction that is being tested, so a tilt of the spins away from that direction has no exchange field. Symmetry lets the spins cant when they lie along some of these directions. The projected form leaves out the energy of that canting, which can exceed the whole anisotropy, and reverse its sign.", "The finest k-mesh has 7,290 points. The directions' energies are summed on it by tetrahedra, which have no smearing but converge more slowly with the k-mesh. The density, the spin and orbital moments and the elements' shares have a Gaussian smearing of 0.1 eV. The PAW data and the cutoff, of 528 eV, are the defaults of the DFT code.", "The remaining notes are on the crystal's structure and ground state.", "The magnetic order is undecided, since the lowest states are too close to rank with confidence.", "In its magnetic order, a distortion shifts atoms by up to 0.01 Å, which is averaged out in the structure that is given."]}, "run_times": {"this_property": ["r²SCAN single point (11 atoms, 270 k-points, spin-polarised): 1.9 min on 8 vCPUs (Intel Xeon).", "NumPy and SciPy, dipolar sum over the spin density: 6 s on 8 vCPUs (Intel Xeon).", "r²SCAN single point with force-theorem magnetic anisotropy, continued from the converged state, 2 runs (11 atoms, 270 k-points, spin-polarised): 14 min (2,160-point k-mesh for the non-self-consistent bands) and 33 min (7,290-point k-mesh for the non-self-consistent bands) on 8 vCPUs (Intel Xeon).", "Together these used 6.5 vCPU-hours."]}}